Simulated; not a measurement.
{"material": "amorphous In₆₄Zn₂₃W₁₃ oxide", "family": "amorphous oxide semiconductors", "design": {"base": "In", "second": "Zn", "second_percent": 23, "third": "W", "third_percent": 13, "fourth": null, "fourth_percent": 0}, "nominal_atomic_percent": {"In": 24.81, "O": 61.24, "W": 5.04, "Zn": 8.91}, "method": "The learned potential PET-MAD-S 1.6 cooled 6 melts of about 100 atoms (starting temperature 2900 to 3600 K) at 65 to 78 K/ps, with its pressure corrected to DFT's, to 45% of their starting temperature, and then to 300 K in a few ps. r²SCAN+rVV10 then relaxed each glass's atoms and volume at 0 K. Springs kept the hot anions from pairing. So fast a quench leaves more disorder than a real glass has, and the composition may really crystallise or unmix. VASP then calculated the cells in r²SCAN+rVV10 at one k-point, without spin. A cell counts as relaxed if no force is over 0.15 eV/Å. A learned potential proposes how the ions follow a strain or a field, and directions in which it slides are pinned. That can leave one cell's modulus a fifth too high. The moduli are Voigt's averages, an upper bound. Neighbours are counted within 1.32 times the cation's usual distance to its three nearest anions, and their means are over the cations. The mean bond length averages each kind of bond's median. The formation energy is from the elements' crystals and molecules, whose runs had their own cutoff and k-meshes, with no correction. The electrons' responses are plain r²SCAN's. ε∞ is from our DFT code, by perturbation theory on a 3×3×3 mesh, with the cells as VASP had relaxed them. The ions' part of κ is VASP's, with Born charges from a finite field at one k-point. The spectrum is VASP's, of independent electrons on a 3×3×3 mesh, with the empty bands raised by HSE06's shift. Tauc's line is fitted where α is 30,000 to 200,000 per cm, and no gap is given where it ends well below the cells' lowest transitions. The index is at 633 nm, from our DFT code's ε∞, with that spectrum's dispersion.", "check_against_measurements": {"summary": "Against measurements on dense films and bulk glasses of oxides and oxynitrides, this method's mean error, and its root-mean-square error in a change, were: density 1% low and 5% (45 cases); Young's modulus 18% low and 21% (29 cases); index 1% high and 3% (34 cases); dielectric constant κ 3% low and 37% (76 cases); Tauc gap 13% low and 23% (31 cases, and 1 with no value). Over amorphous materials of all sorts, they were 1% high and 2% for 50 bond lengths, and 1% high and 13% for 53 coordination numbers. No formation energy or thermal conductivity was compared. Those cases had ε∞ from VASP's finite field at one k-point, so the index and κ with our DFT code's ε∞ haven't been compared with measurements.", "properties": {"density": {"bar": "met", "least_change_taken_as_resolved": "12%"}, "Young's modulus": {"bar": "missed, with an error in a change of 21% (23% among films), against a bar of 11% and 64% for predicting no change", "least_change_taken_as_resolved": "26%"}, "refractive index": {"bar": "missed, with an error in a change of 4.1% among films, against a bar of 3.5% and 19% for predicting no change", "least_change_taken_as_resolved": "7%"}, "dielectric constant κ": {"bar": "missed, with an error in a change of 37% (45% among films), against a bar of 15% and 90% for predicting no change", "least_change_taken_as_resolved": "57%"}, "mean bond length": {"bar": "missed, with an error in a change of 2.7% among films, against a bar of 2% and 22% for predicting no change", "least_change_taken_as_resolved": "4%"}, "mean coordination number": {"bar": "missed, with an error in a change of 13% (15% among films), against a bar of 10% and 69% for predicting no change", "least_change_taken_as_resolved": "17%"}}}, "density_g_per_cm3": {"mean": 6.786, "standard_error": 0.046, "cells": 6}, "youngs_modulus_gpa": {"mean": 93.948, "standard_error": 4.572, "cells": 5}, "refractive_index": {"mean": 2.165, "standard_error": 0.017, "cells": 4}, "static_dielectric_constant": {"mean": 17.417, "standard_error": 0.759, "cells": 4}, "tauc_gap_ev": {"mean": 2.922, "standard_error": 0.063, "cells": 4}, "mean_coordination": {"mean": 5.336, "standard_error": 0.028, "cells": 6}, "mean_bond_length_angstrom": {"mean": 2.093, "standard_error": 0.002, "cells": 6}, "formation_energy_ev_per_atom": {"mean": -1.837, "standard_error": 0.003, "cells": 6}, "reuss_lower_bound_on_youngs_modulus_gpa": 81.9, "neighbours": {"In": {"O": {"number": 5.608, "median_distance_angstrom": 2.153}}, "O": {"In": {"number": 2.268, "median_distance_angstrom": 2.153}, "W": {"number": 0.462, "median_distance_angstrom": 1.896}, "Zn": {"number": 0.653, "median_distance_angstrom": 2.021}}, "W": {"O": {"number": 5.633, "median_distance_angstrom": 1.896}}, "Zn": {"O": {"number": 4.426, "median_distance_angstrom": 2.021}}}, "spectrum": {"note": "Near and below the gap it includes the defect states that so fast a quench leaves.", "photon_energy_ev": [1.9, 2.4, 2.9, 3.4, 3.9, 4.4, 4.9, 5.4, 5.9], "epsilon_2": [0.0, 0.0, 0.04, 0.28, 0.81, 1.543, 2.346, 3.15, 3.495]}, "notes_on_the_results": {"remarks": ["Cell 6 gave no elastic constants. They came out unstable, which this method's noise can cause.", "HSE06's highest filled and lowest empty levels at Γ, which may be a defect's, lie 2.84, 2.78, 2.73, 2.70 eV apart in the cells. It puts the six levels on each side of the gap 1.10 eV further apart, on average, than r²SCAN does.", "Tauc's line is fitted to the cells' mean r²SCAN spectrum of independent electrons, raised by that much, where α is 30,000 to 200,000 cm⁻¹. α first reaches 10,000 cm⁻¹ at 3.25 eV and 100,000 cm⁻¹ at 4.20 eV.", "The cells' own indices are 2.115, 2.169, 2.191, 2.185, and those cells' mean density is 6.790 g/cm³."]}, "run_times": ["melt and quench on the learned potential PET-MAD-S 1.6, 6 runs (98 to 103 atoms): 2,505 to 5,281 s each on 16 vCPUs (AMD EPYC, Intel Xeon).", "r²SCAN response to a field in our DFT code, 4 runs (98 to 103 atoms): 30 to 40 s each on one H100."]}